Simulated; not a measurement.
{"formula": "Ca5Sn3", "space_group": "I4/mcm", "property": "relaxed structure and formation energy", "method": {"name": "r²SCAN", "program": "dft", "known_error": "On alloys and other crystals with few anions or none in our tests, it missed measured formation enthalpies by 0.05 eV per atom and volumes by 1.5% on average. Its competing phases and elements may have used any of our builds. Put on one zero, their energies agreed within 0.13 meV per atom in nine of ten, but about one magnetic run in fifty ended in another state."}, "notes": ["A learned potential took the relaxation's first steps, and DFT finished it. No distortion of lower symmetry was looked for, except any that an order of spins or orbitals brings, so the crystal may be unstable against one.", "The values with spin–orbit coupling rest on a further run, with no atom moved. All the others leave it out.", "The hull is built from a list of measured and predicted phases of these elements, in the same method. Most of those were relaxed by a learned potential and then loosely by DFT, which in a few left the potential's cell as it was.", "A label such as Ca1 counts that element's sites, in the structure's order.", "The formation energy is relative to fcc Ca and grey Sn.", "The relaxed crystal is itself among the listed phases, one from the Materials Project.", "r²SCAN puts grey tin, the reference for Sn, about 0.1 eV per atom too far below white tin, the metal (against the real difference in Mehl et al., arXiv:2010.07168). So a metal's formation energy can be about 0.1 eV too high for each Sn atom, as our fit to measured intermetallics also finds, with a wide scatter. That changes its energy above the hull only where elemental Sn is a competing phase."], "caution": "Some of these results are doubtful; see the notes after them.", "values": {"formation_energy_eV_per_atom": -0.756, "energy_above_hull_meV_per_atom": 6, "cohesive_energy_eV_per_atom": 3.28, "band_gap_eV": 0.0, "states_at_fermi_level_per_eV_per_atom": 0.25, "unenhanced_sommerfeld_coefficient_mJ_per_K2_per_mol_of_atoms": 0.59, "density_g_per_cm3": 3.61, "volume_Å3_per_atom": 32.02, "magnetic_order": "none", "formation_energy_with_spin_orbit_eV_per_atom": -0.758, "band_gap_with_spin_orbit_eV": 0.0, "states_at_fermi_level_with_spin_orbit_per_eV_per_atom": 0.27, "dimensions_of_bonding": 3, "is_polar": false, "nearest_neighbours_Å": {"Sn–Sn": 2.86, "Ca–Sn": 3.16}, "neighbours": {"Ca1": "6 Sn (4 at 3.22 and 2 at 3.87 Å) and 8 Ca at 3.71 Å", "Ca2": "5 Sn (1 at 3.16, 2 at 3.31 and 2 at 3.44 Å) and 4 Ca (2 at 3.71, 1 at 3.77 and 1 at 4.08 Å)", "Sn1": "10 Ca (8 at 3.44 and 2 at 3.87 Å)", "Sn2": "1 Sn at 2.86 Å and 8 Ca (2 at 3.16, 2 at 3.22 and 4 at 3.31 Å)"}, "lowest_mixture_of_other_formulas": [{"formula": "Ca2Sn", "space_group": "Pnma", "share_of_atoms": 0.75, "formation_energy_eV_per_atom": -0.766, "structure_is_from": "the Materials Project"}, {"formula": "CaSn", "space_group": "Cmcm", "share_of_atoms": 0.25, "formation_energy_eV_per_atom": -0.75, "structure_is_from": "the Materials Project"}], "energy_above_that_mixture_meV_per_atom": 6}, "structure": {"cell": {"a": 8.137, "c": 15.474}, "sites": [["Ca", "4c", 0, 0, 0], ["Ca", "16l", 0.1773, 0.6773, 0.141], ["Sn", "4a", 0, 0, 0.25], ["Sn", "8h", 0.3757, 0.8757, 0]], "relaxed_in": "r²SCAN", "before_relaxation": {"source": "a calculated one from the Materials Project", "space_group": "I4/mcm", "cell": {"a": 8.15, "c": 15.492}, "sites": [["Ca", "4c", 0, 0, 0], ["Ca", "16l", 0.177, 0.677, 0.1408], ["Sn", "4a", 0, 0, 0.25], ["Sn", "8h", 0.3756, 0.8756, 0]]}}, "notes_on_the_results": {"notes": ["The states at the Fermi level are averaged over about 0.1 eV. Its bands overlap so little that this average may be what gives it most of them, so they and the Sommerfeld coefficient are only rough.", "Learned potentials relaxed some other structures of this formula and put them higher, and DFT didn't calculate them, so one may still be lower. The nearest is in space group P6_3/mcm, and is estimated to lie about 40 meV per atom higher.", "No moments survive from a start with parallel spins.", "It has no gap, as the valence and conduction bands overlap, by at least 0.14 eV.", "With spin–orbit coupling it has no gap, as the valence and conduction bands overlap by at least 0.14 eV. Without it there is none, as they overlap by at least 0.14 eV. The two overlaps come from different k-points, so a change in them needn't all be the coupling's."]}, "run_times": {"relaxation_and_ground_state": ["The learned potential PET-MAD, first guess at the structure, which DFT may not use (16 atoms): 12 s on 4 vCPUs (AMD EPYC).", "r²SCAN single point, 3 runs (16 atoms): from 13 s (75 k-points, light settings) to 22 s (75 k-points, spin-polarised, light settings) on 4 vCPUs (AMD EPYC), summing to 57 s.", "r²SCAN single point (16 atoms, 200 k-points): 10 s on 16 vCPUs (AMD EPYC).", "r²SCAN relaxation (16 atoms, 75 k-points, 5 steps): 13 s on 16 vCPUs (AMD EPYC).", "r²SCAN single point with band energies, 4 runs (16 atoms, 5×5×5 k-mesh): from 12 s (bands at 21 k-points) to 22 s (bands at 156 k-points) on 16 vCPUs (AMD EPYC), summing to 65 s.", "r²SCAN single point with density of states (16 atoms, 75 k-points, 600-point k-mesh for the density of states): 16 s on 16 vCPUs (AMD EPYC).", "r²SCAN+SOC single point with density of states (16 atoms, 75 k-points, 600-point k-mesh for the density of states): 65 s on 16 vCPUs (Intel Xeon).", "r²SCAN+SOC single point with band energies (16 atoms, 75 k-points, bands at 11 k-points): 19 s on 16 vCPUs (AMD EPYC).", "Together these used 55 vCPU-minutes."]}}